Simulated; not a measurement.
{"formula": "La2CuAlS5", "space_group": "Cmc2_1", "property": "electronic permittivity and Born charges", "method": {"name": "HSE06 perturbation theory, with the ions held, on the structure from r²SCAN", "program": "dft", "known_error": "In our tests of HSE06 on 19 crystals without moments, the electronic permittivity was typically 2% from the measured one, and at worst 35% too low."}, "notes": ["The indices and the reflectance, at normal incidence, hold well below the gap and above the vibrations, and the polarisability is by Clausius and Mossotti's relation. A single permittivity is a mean over directions, and the single index and the reflectance follow from the mean electronic permittivity. The principal indices are listed lowest first, and the birefringence is their spread.", "Tensors have x along a and y in the plane of a and b, and a Born tensor is that of the atom at its site's listed position, with a row for each direction of the field. An element's sites are numbered in the structure's order.", "The structure's stability wasn't tested in HSE06.", "The remaining notes are on the crystal's structure and ground state.", "r²SCAN puts Cu's and Ag's filled d levels too high, so such a compound's gap is typically 0.6 to 1.1 eV too narrow, and can close."], "caution": "Some of these results are doubtful; see the notes after them.", "values": {"electronic_permittivity": 6.72, "refractive_index": 2.59, "principal_refractive_indices": [2.579, 2.591, 2.606], "birefringence": 0.027, "reflectance_below_the_gap": 0.196, "electronic_polarisability_Å3_per_formula_unit": 29.9, "electronic_permittivity_tensor": [[6.79, 0, 0], [0, 6.65, 0], [0, 0, 6.71]], "born_charges_e": [{"site": "La1", "mean": 4.0, "tensor": [[4.6, 0, 0], [0, 3.85, 0.28], [0, 0.04, 3.56]]}, {"site": "La2", "mean": 4.35, "tensor": [[4.29, 0, 0], [0, 4.27, 0.29], [0, 0.25, 4.48]]}, {"site": "Cu", "mean": 0.54, "tensor": [[0.69, 0, 0], [0, 0.3, -0.16], [0, -0.17, 0.63]]}, {"site": "Al", "mean": 3.07, "tensor": [[2.71, 0, 0], [0, 2.82, 0.72], [0, 0.2, 3.67]]}, {"site": "S1", "mean": -2.3, "tensor": [[-2.48, 0, 0], [0, -2.12, -0.01], [0, -0.22, -2.3]]}, {"site": "S2", "mean": -2.4, "tensor": [[-1.94, 0, 0], [0, -2.73, 0.23], [0, 0.29, -2.51]]}, {"site": "S3", "mean": -2.14, "tensor": [[-2.2, 0, 0], [0, -1.98, -0.15], [0, -0.15, -2.22]]}, {"site": "S4", "mean": -2.49, "tensor": [[-2.9, 0, 0], [0, -1.34, -0.03], [0, 0.06, -3.22]]}, {"site": "S5", "mean": -2.63, "tensor": [[-2.76, 0, 0], [0, -3.06, -0.06], [0, 0.02, -2.08]]}]}, "structure": {"cell": {"a": 3.991, "b": 17.136, "c": 11.165}, "sites": [["La", "4a", 0, 0.1146, 0], ["La", "4a", 0, 0.12, 0.3807], ["Cu", "4a", 0, 0.2436, 0.5925], ["Al", "4a", 0, 0.4058, 0.2127], ["S", "4a", 0, 0.0414, 0.6376], ["S", "4a", 0, 0.3057, 0.3497], ["S", "4a", 0, 0.3107, 0.0467], ["S", "4a", 0, 0.3573, 0.6876], ["S", "4a", 0, 0.4915, 0.3892]], "relaxed_in": "r²SCAN", "starting_structure": "a calculated one from the Alexandria database"}, "ground_state": {"method": "r²SCAN", "program": "dft", "energy_above_hull_meV_per_atom": 41, "magnetic_order": "none"}, "notes_on_the_results": {"notes": ["Those differ slightly, which adds to the error of any difference between the runs, and can by itself fail a check.", "The field's first k-mesh was too coarse, so HSE06's response is from a finer one.", "Where the gap without exact exchange is narrow or closed, as it is here, HSE06's electronic permittivity can be far off."]}, "run_times": {"this_property": ["HSE06 single point (18 atoms, 10 k-points): 25 s on 16 vCPUs (Intel Xeon).", "HSE06 DFPT permittivity and Born charges with their ground state (18 atoms, 10 k-points): 11 min on 16 vCPUs (AMD EPYC).", "r²SCAN DFPT permittivity and Born charges with their ground state (18 atoms, 10 k-points): 47 s on 16 vCPUs (AMD EPYC).", "r²SCAN DFPT permittivity and Born charges with their ground state (18 atoms, 40 k-points, further k-points of its own for the field's response): 57 s on 16 vCPUs (AMD EPYC).", "HSE06 DFPT permittivity and Born charges with their ground state (18 atoms, 81 k-points, further k-points of its own for the field's response): 6.5 min on 32 vCPUs (Intel Xeon).", "Together these used 7.0 vCPU-hours."]}}